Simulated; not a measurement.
{"formula": "BaZrO3", "space_group": "I4/mcm", "property": "point defect", "of": {"defect": "interstitial H"}, "method": {"name": "r²SCAN supercell at one k-point, searched from several starting structures in PBEsol, relaxed in VASP, given its energies by single points in our DFT code, corrected for its size, and set against HSE06's band edges", "program": "VASP 6.6.1 for the supercells' structures, with our DFT code for their energies, our DFT code for the band edges and the permittivity, and pydefect 0.10.1 for the correction", "known_error": "Hydrogen's levels were 0.07 eV from measured ones on average in eight semiconductors, though in wide gaps it came out deep where a shallow state is also seen; formation energies were 0.5 eV off for Schottky and Frenkel pairs, nearly all in halides, and a like calculation of neutral oxygen vacancies was 0.8 eV off. All those tests but the oxygen vacancies' had VASP's energies for the supercells, and not our DFT code's. The cells weren't relaxed again in our DFT code, which would usually change the energies only slightly."}, "notes": ["Charges from +1 to −1 were calculated, in a supercell of 60 atoms whose images lie 10.3 Å apart. There, at one mean-value k-point, away from Γ, VASP relaxed eleven defect structures with PBEsol, and then, with r²SCAN, the best at each charge that the defect held. A relaxation stops, often at its first step in the second functional, once it is predicted to gain under 4 meV more in the first or 8 meV in the second, and that gain is counted. One that runs out of steps may have up to 50 meV left. The size correction (after Kumagai and Oba) uses a static permittivity of 53.", "Only its likeliest places were calculated, so a lower one may have been missed. Only the nearest neighbours are listed, so longer bonds may be left out. HSE06 often makes so wide a gap too narrow, by a few tenths of an eV or, in the widest, by over 2 eV, so levels may lie further from one edge or both than is given, and one just inside the true gap may be missed. The edges' error also passes into the formation energies of charged states, and of those with a shallow or localised carrier.", "The remaining notes are on the crystal's structure and ground state.", "The gap in r²SCAN is typically 20 to 30% too narrow, by our tests."], "structure": {"cell": {"a": 5.946, "c": 8.412}, "sites": [["Ba", "4b", 0, 0.5, 0.25], ["Zr", "4c", 0, 0, 0], ["O", "4a", 0, 0, 0.25], ["O", "8h", 0.2429, 0.7429, 0]], "relaxed_in": "r²SCAN", "starting_structure": "a calculated one from the Materials Project"}, "values": {"host_band_gap_eV": 4.7, "stable_charges": [1, -1], "transition_levels": [{"charges": "+1/-1", "above_valence_band_eV": 3.91, "below_conduction_band_eV": 0.79}], "formation_energy_with_fermi_level_at_valence_band_top_eV": {"+1": -1.53, "-1": 6.28}, "formation_energy_with_fermi_level_in_mid_gap_eV": 0.81, "growth_for_these_energies": {"favours_the_defect": "most", "chemical_potentials_from_elements_at_0_K_eV": {"H": -0.71}, "in_equilibrium_with": ["H₂ gas at 1000 K and 1 bar"]}}, "ground_state": {"method": "r²SCAN", "program": "our DFT code", "energy_above_hull_meV_per_atom": 0, "magnetic_order": "none"}, "notes_on_the_results": {"notes": ["Aligned by the mean electrostatic potential, HSE06's valence-band top lies 0.72 eV below r²SCAN's, and its conduction-band bottom 0.28 eV above r²SCAN's, whose gap is 3.69 eV with the supercell's settings. Unless it is said below, a deep level stays put while those edges move, so its depth changes by that edge's shift.", "The formation energies and levels are from single points in our DFT code with r²SCAN, at the same k-point, on the structures that VASP relaxed: the perfect cell's and the defect's at charges of +1 and −1. The elements' energies are our DFT code's too, as the chemical potentials are. The structures, the spins and the orbitals that decide which states count are VASP's. So are r²SCAN's own gap and band edges above.", "The level (+1/−1) takes more than one electron at once (negative U), and there the charge 0 lies 0.79 eV higher by a hydrogen-like estimate.", "At a charge of +1, it has 1 O at 0.97 Å. At a charge of −1, it has 3 O at 2.11 to 2.45 Å, 2 Zr at 2.18 to 2.21 Å and 2 Ba at 2.47 Å, and one O atom has moved 1.0 Å away from it.", "H₂ is taken as no richer than at 1000 K and 1 bar, and all else is at 0 K. Steam and hydrogen's other gaseous compounds are counted only as solids at 0 K, so in a crystal that hydrogen reduces easily the true formation energy is higher. With the Fermi level less than 1.53 eV above the valence-band top its energy is below zero, so it would form until it had pushed the Fermi level back."]}, "run_times": {"this_property": ["Our DFT code, r²SCAN single point, 5 runs: from 7 s (10 atoms, 75 k-points) to 23 s (61 atoms, 1 k-point, charged cell) on 4 vCPUs, summing to 82 s.", "Our DFT code, HSE06 single point (10 atoms, 75 k-points): 12 s on 16 vCPUs (AMD EPYC).", "Our DFT code, r²SCAN single point with band energies (10 atoms, 5×5×5 k-mesh, bands at 4 k-points): 5 s on 4 vCPUs (AMD EPYC).", "Our DFT code, r²SCAN DFPT Γ-point phonons, permittivity and Born charges with their ground state (10 atoms, 75 k-points, further k-points of its own for the field's response): 11 s on 16 vCPUs (AMD EPYC).", "pydefect, finite-size charge corrections, 13 runs: 2 to 3 s each on 4 vCPUs (AMD EPYC), summing to 35 s.", "Its runs, timed or not, include those on the perfect crystal, and any on an element, but not those behind its hull of competing phases."]}}